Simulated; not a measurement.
{"subject": "A step of wet etching: the Si–N bond of Si(NH₂)₃–NH₂, attacked in water by HF, with 1 further water molecule", "context": "The cluster is a free molecule that stands for one site of silicon nitride, with no lattice to hold it. The etchant is met in dilute HF. Clusters and etchants are crossed systematically, so this needn't be a workable etch, and one step's rate isn't a film's etch rate.", "cluster_smiles": "N[Si:1](N)(N)[NH2:2]", "etchant_smiles": "[FH:3]", "numbered_atoms": "1 is the centre, 2 leaves it, and 3 or an atom like it attacks. Protons on N, O, S and halogens are free to move, so the names are of the starting forms.", "total_charge": 0, "method": {"search": "A learned potential (OrbMol-v2), with a correction for the solvent that we fitted to DFT, searched at random for the complexes, intermediates and saddles, with protons passing directly or by way of the other molecules. It kept only paths on which the named etchant breaks the named bond, though a water may bind the centre too, and which leave the cluster's other bonds whole. So an attack by another of the molecules, on another bond or on a capping group may be faster. Most of that search ran on a quicker network that we taught to copy the potential, which then refined the lowest. All structures are closed shells, so no path by way of radicals, or of the solid's own electrons and holes, was searched.", "structures_and_vibrations": "B3LYP-D4 in PySCF, in a C-PCM continuum of water with SMD's radii (but at least 2 Å for metals), then converged the lowest candidates, followed each saddle downhill to both its ends by relaxations in short steps, and gave the vibrations, by differences of its forces. Its basis is def2-SVP on H to F, and def2-TZVP on heavier atoms without the main groups' f functions, with diffuse functions on N, chalcogens and halogens. Every structure, vibration and energy here is from DFT or beyond. ", "energies": "Final energies are single points by PySCF, in the def2-TZVPD basis with density fitting, in SMD's continuum of water at 25 °C, with SMD18's radii for Br and I and at least 2 Å for each metal. Elements past Kr have def2's scalar-relativistic core potentials, and there is no other relativity, no spin–orbit coupling and no counterpoise correction. The second continuum is C-PCM, with 1.2 times the van der Waals radii (1.32 Å for H, and at least 2.4 Å for metals) and no surface tensions. The values in a vacuum are on the same structures. There most ions with two or more negative charges don't bind their last electrons, which only the basis holds in. CCSD(T) is a composite estimate of its basis limit in a vacuum, with ωB97M-V's solvation energy added: Hartree–Fock in quadruple zeta, MP2's correlation extrapolated from triple and quadruple zeta (both by PySCF), and Psi4's DLPNO-CCSD(T) less its local MP2 in triple zeta, with its normal cut-offs, but for a tight one on pairs and looser ones on triples. The bases are jun-cc-pV(n+d)Z for H, B to F and Al to Cl, cc-pwCVnZ for the d block, and aug-cc-pwCVnZ less its highest diffuse shell for the heavier p block, with core potentials from Cu on. The d block's outer cores and the heavier p block's d shells are correlated, and other cores are frozen. On 14 small reactions of ours, the local approximation was 0.014 eV (0.6% of their mean size) from canonical CCSD(T) on average, and at most 0.04 eV (3%), and bound every complex a little too weakly.", "charges_and_bond_orders": "Charges, Wiberg's bond orders (both in intrinsic atomic orbitals) and frontier levels are ωB97M-V's in SMD. Atoms are numbered by their lines in that point's own structure, and angles are in degrees.", "free_energies": "A free energy adds to each method's energy the zero-point and thermal terms of a rigid rotor and harmonic oscillator, with Grimme's free-rotor entropy for soft modes, at 1 mol/L. Each state is the lowest arrangement that was found for it, with no symmetry number or entropy of conformers, so values are for one bond. Changes of conformer and of hydrogen bonds, the moves of protons away from an intermediate's centre or within the reactants' and products' complexes, and a metal's uptake of water are all taken to be fast.", "barriers_and_rates": "The barrier is the largest rise in free energy along the path, from the separate reactants, their complex, or any intermediate that is reached before that rise's top. B3LYP-D4, with estimated thermal terms, judges which minima off the path are so reached. But where such a minimum seemed deep enough to raise the barrier, and its way in lay within about 30 kJ/mol of that top, ωB97M-V at 25 °C settles it for all methods. Every method's barrier is along the path that is lowest by ωB97M-V, which needn't be its own lowest. Rates are Eyring's, with no tunnelling or recrossing. The continuum is that of pure water at 25 °C at every temperature, which is a rough stand-in for a hot or concentrated bath, and its own entropy is counted in the energy. Bringing molecules together costs a gas's entropy here, so a barrier from the separate reactants probably grows too fast with temperature, by roughly 15 kJ/mol in 100 K, and these rates give no reliable activation energy."}, "known_errors": "These calculations missed their check against measurements, in every method. On 31 measured rates of molecules in water, ωB97M-V's barriers are 13 kJ/mol (17%) off on average, which is over a hundredfold in rate. It orders 49 of 53 clearly different pairs of molecules' rates rightly, but its differences are about as far off as the measured ones are large. Against 19 etch rates of Si, Ge and their compounds, each taken as one site's barrier, it's 27 kJ/mol (30%) off, and orders only 16 of 21 clear pairs rightly, so it doesn't predict selectivities. Its 22 activation energies are 30 kJ/mol (51%) too low on average. No molecule tested an oxidation, fluoride's attack on Si, or any bond of Si or Ge but Si–O, and nothing tested HfO₂, ZrO₂, a low-k film or any III–V compound but AlN. For Si–N bonds, ωB97M-V's barriers are 38 kJ/mol (40%) too low on average against six etch rates of silicon nitride, and they wrongly make it faster than silica in dilute HF. In our own tests, three new searches in place of the one, with an earlier and less thorough way of following them up, moved 102 barriers by 4 kJ/mol (6%) on average, 13 of them by over 10, and by at most 26. Converging and vibrating the structures again in a triple-zeta basis on every atom moved 21 smaller cases' barriers by 1.2 kJ/mol (1.4%) on average, and by at most 4. The forces leave out the grid's response. Adding it, on a finer grid, moved 34 structures' free energies by 0.3 kJ/mol on average (0.4% of a typical barrier), and by at most 3.", "separate_reactants": {"about": "The zero of every level is the cluster alone at 1 mol/L, and the etchant together with its waters at 1 mol/L, each in the continuum.", "cluster": {"centre": "Si2", "centre's_charge": 1.73, "centre's_neighbours": [{"atoms": "Si2–N5", "group": "NH₂, which leaves", "length_ang": 1.724, "bond_order": 0.8, "charge": -1.06, "hydrogen_bonds_accepted": 0}, {"atoms": "Si2–N1", "group": "NH₂", "length_ang": 1.724, "bond_order": 0.8, "charge": -1.06, "hydrogen_bonds_accepted": 0, "angle_from_the_leaving_atom": 103}, {"atoms": "Si2–N3", "group": "NH₂", "length_ang": 1.724, "bond_order": 0.8, "charge": -1.06, "hydrogen_bonds_accepted": 0, "angle_from_the_leaving_atom": 103}, {"atoms": "Si2–N4", "group": "NH₂", "length_ang": 1.724, "bond_order": 0.8, "charge": -1.06, "hydrogen_bonds_accepted": 0, "angle_from_the_leaving_atom": 123}], "highest_filled_eV": -9.204, "lowest_empty_eV": 0.841}, "etchant_with_its_waters": {"molecules": "HF + H₂O", "highest_filled_eV": -12.33}}, "mechanism": "associative: the centre takes a new group, and the bond breaks afterwards", "lowest_path_found": [{"point": "the reactants' complex", "molecules": "SiH₉N₄⁺ + F⁻ + H₂O", "free_energy_at_25_C_kJ_per_mol": {"ωB97M-V": 1.1, "PBE0-D3(BJ)": -5.8, "r²SCAN-D4": -7.9, "LC-ωPBE-D3(BJ)": -4.2, "CCSD(T)": 7.9, "ωB97M-V in C-PCM": 7.0}, "energy_without_thermal_terms_by_ωB97M-V_kJ_per_mol": -46.0, "centre": "Si2", "centre's_charge": 1.77, "centre's_neighbours": [{"atoms": "Si2–N5", "group": "NH₂, which leaves", "length_ang": 1.701, "bond_order": 0.85, "charge": -1.06, "hydrogen_bonds_accepted": 0}, {"atoms": "Si2–N1", "group": "NH₃", "length_ang": 1.832, "bond_order": 0.56, "charge": -0.83, "hydrogen_bonds_accepted": 0, "angle_from_the_leaving_atom": 101}, {"atoms": "Si2–N3", "group": "NH₂", "length_ang": 1.706, "bond_order": 0.83, "charge": -1.06, "hydrogen_bonds_accepted": 0, "angle_from_the_leaving_atom": 125}, {"atoms": "Si2–N4", "group": "NH₂", "length_ang": 1.69, "bond_order": 0.89, "charge": -1.04, "hydrogen_bonds_accepted": 0, "angle_from_the_leaving_atom": 108}]}, {"point": "saddle 1", "what": "Between the two ends of its descents, Si2–F6 forms.", "unstable_mode_per_cm": "178i", "that_mode_mostly_changes": ["Si2–F6"], "free_energy_at_25_C_kJ_per_mol": {"ωB97M-V": 13.7, "PBE0-D3(BJ)": 17.2, "r²SCAN-D4": 9.8, "LC-ωPBE-D3(BJ)": 13.8, "CCSD(T)": 20.8, "ωB97M-V in C-PCM": 22.2}, "energy_without_thermal_terms_by_ωB97M-V_kJ_per_mol": -32.6, "centre": "Si2", "centre's_charge": 1.76, "centre's_neighbours": [{"atoms": "Si2–N5", "group": "NH₂, which leaves", "length_ang": 1.702, "bond_order": 0.85, "charge": -1.04, "hydrogen_bonds_accepted": 0}, {"atoms": "Si2–N1", "group": "NH₃", "length_ang": 1.871, "bond_order": 0.49, "charge": -0.78, "hydrogen_bonds_accepted": 0, "angle_from_the_leaving_atom": 107}, {"atoms": "Si2–N3", "group": "NH₂", "length_ang": 1.703, "bond_order": 0.85, "charge": -1.04, "hydrogen_bonds_accepted": 0, "angle_from_the_leaving_atom": 131}, {"atoms": "Si2–N4", "group": "NH₂", "length_ang": 1.728, "bond_order": 0.79, "charge": -1.06, "hydrogen_bonds_accepted": 0, "angle_from_the_leaving_atom": 102}, {"atoms": "Si2–F6", "group": "F", "length_ang": 2.35, "bond_order": 0.16, "charge": -0.74, "hydrogen_bonds_accepted": 1, "angle_from_the_leaving_atom": 79}]}, {"point": "intermediate 1", "what": "an adduct", "molecules": "SiH₉N₄F + H₂O", "free_energy_at_25_C_kJ_per_mol": {"ωB97M-V": -50.2, "PBE0-D3(BJ)": -48.8, "r²SCAN-D4": -55.9, "LC-ωPBE-D3(BJ)": -50.5, "CCSD(T)": -48.9, "ωB97M-V in C-PCM": -43.1}, "energy_without_thermal_terms_by_ωB97M-V_kJ_per_mol": -106.6, "note": "It's the same molecule as intermediate 2, but for its conformer and any protons away from the centre, with a like group named as the one that leaves. So no saddle need be crossed between them.", "centre": "Si2", "centre's_charge": 1.77, "centre's_neighbours": [{"atoms": "Si2–N5", "group": "NH₂, which leaves", "length_ang": 1.766, "bond_order": 0.7, "charge": -1.01, "hydrogen_bonds_accepted": 1}, {"atoms": "Si2–N1", "group": "NH₃", "length_ang": 2.039, "bond_order": 0.38, "charge": -0.77, "hydrogen_bonds_accepted": 0, "angle_from_the_leaving_atom": 87}, {"atoms": "Si2–N3", "group": "NH₂", "length_ang": 1.734, "bond_order": 0.79, "charge": -1.05, "hydrogen_bonds_accepted": 0, "angle_from_the_leaving_atom": 119}, {"atoms": "Si2–N4", "group": "NH₂", "length_ang": 1.735, "bond_order": 0.78, "charge": -1.06, "hydrogen_bonds_accepted": 0, "angle_from_the_leaving_atom": 118}, {"atoms": "Si2–F6", "group": "F", "length_ang": 1.716, "bond_order": 0.48, "charge": -0.66, "hydrogen_bonds_accepted": 0, "angle_from_the_leaving_atom": 92}]}, {"point": "intermediate 2", "what": "an adduct", "molecules": "SiH₉N₄F + H₂O", "free_energy_at_25_C_kJ_per_mol": {"ωB97M-V": -50.0, "PBE0-D3(BJ)": -48.5, "r²SCAN-D4": -55.8, "LC-ωPBE-D3(BJ)": -50.2, "CCSD(T)": -48.7, "ωB97M-V in C-PCM": -42.9}, "energy_without_thermal_terms_by_ωB97M-V_kJ_per_mol": -106.6, "note": "It's the same molecule as intermediate 1, but for its conformer and any protons away from the centre, with a like group named as the one that leaves. So no saddle need be crossed between them.", "centre": "Si2", "centre's_charge": 1.77, "centre's_neighbours": [{"atoms": "Si2–N5", "group": "NH₃, which leaves", "length_ang": 2.041, "bond_order": 0.38, "charge": -0.77, "hydrogen_bonds_accepted": 0}, {"atoms": "Si2–N1", "group": "NH₂", "length_ang": 1.766, "bond_order": 0.7, "charge": -1.01, "hydrogen_bonds_accepted": 1, "angle_from_the_leaving_atom": 87}, {"atoms": "Si2–N3", "group": "NH₂", "length_ang": 1.734, "bond_order": 0.79, "charge": -1.05, "hydrogen_bonds_accepted": 0, "angle_from_the_leaving_atom": 88}, {"atoms": "Si2–N4", "group": "NH₂", "length_ang": 1.735, "bond_order": 0.78, "charge": -1.06, "hydrogen_bonds_accepted": 0, "angle_from_the_leaving_atom": 88}, {"atoms": "Si2–F6", "group": "F", "length_ang": 1.716, "bond_order": 0.48, "charge": -0.66, "hydrogen_bonds_accepted": 0, "angle_from_the_leaving_atom": 179}]}, {"point": "saddle 2", "what": "Between the two ends of its descents, Si2–N5 breaks.", "unstable_mode_per_cm": "138i", "that_mode_mostly_changes": ["Si2–N5"], "free_energy_at_25_C_kJ_per_mol": {"ωB97M-V": -34.7, "PBE0-D3(BJ)": -30.2, "r²SCAN-D4": -37.6, "LC-ωPBE-D3(BJ)": -29.0, "CCSD(T)": -31.4, "ωB97M-V in C-PCM": -29.9}, "energy_without_thermal_terms_by_ωB97M-V_kJ_per_mol": -78.0, "centre": "Si2", "centre's_charge": 1.82, "centre's_neighbours": [{"atoms": "Si2–N5", "group": "NH₃, which leaves", "length_ang": 2.698, "bond_order": 0.13, "charge": -0.84, "hydrogen_bonds_accepted": 0}, {"atoms": "Si2–N1", "group": "NH₂", "length_ang": 1.736, "bond_order": 0.76, "charge": -1.02, "hydrogen_bonds_accepted": 1, "angle_from_the_leaving_atom": 78}, {"atoms": "Si2–N3", "group": "NH₂", "length_ang": 1.712, "bond_order": 0.82, "charge": -1.05, "hydrogen_bonds_accepted": 0, "angle_from_the_leaving_atom": 80}, {"atoms": "Si2–N4", "group": "NH₂", "length_ang": 1.715, "bond_order": 0.81, "charge": -1.06, "hydrogen_bonds_accepted": 0, "angle_from_the_leaving_atom": 83}, {"atoms": "Si2–F6", "group": "F", "length_ang": 1.66, "bond_order": 0.55, "charge": -0.63, "hydrogen_bonds_accepted": 0, "angle_from_the_leaving_atom": 175}]}, {"point": "the products' complex", "molecules": "SiH₈N₃OF + NH₃", "free_energy_at_25_C_kJ_per_mol": {"ωB97M-V": -94.6, "PBE0-D3(BJ)": -89.0, "r²SCAN-D4": -101.7, "LC-ωPBE-D3(BJ)": -90.9, "CCSD(T)": -93.3, "ωB97M-V in C-PCM": -91.6}, "energy_without_thermal_terms_by_ωB97M-V_kJ_per_mol": -151.9, "centre": "Si2", "centre's_charge": 1.8, "centre's_neighbours": [{"atoms": "Si2–N5", "group": "NH₃, which leaves", "length_ang": 3.901, "bond_order": 0, "charge": -0.84, "hydrogen_bonds_accepted": 1}, {"atoms": "Si2–N1", "group": "NH₃", "length_ang": 2.03, "bond_order": 0.38, "charge": -0.77, "hydrogen_bonds_accepted": 0}, {"atoms": "Si2–N3", "group": "NH₂", "length_ang": 1.734, "bond_order": 0.77, "charge": -1.06, "hydrogen_bonds_accepted": 0}, {"atoms": "Si2–N4", "group": "NH₂", "length_ang": 1.733, "bond_order": 0.78, "charge": -1.06, "hydrogen_bonds_accepted": 0}, {"atoms": "Si2–F6", "group": "F", "length_ang": 1.718, "bond_order": 0.48, "charge": -0.66, "hydrogen_bonds_accepted": 0}, {"atoms": "Si2–O7", "group": "OH", "length_ang": 1.675, "bond_order": 0.7, "charge": -0.97, "hydrogen_bonds_accepted": 0}]}], "barrier": {"at_25_C_kJ_per_mol": {"ωB97M-V": 15.5, "PBE0-D3(BJ)": 23.1, "r²SCAN-D4": 18.4, "LC-ωPBE-D3(BJ)": 21.5, "CCSD(T)": 20.8, "ωB97M-V in C-PCM": 22.2}, "range_over_the_methods_kJ_per_mol": 7.6, "that_range_as_percent_of_ωB97M-V's_barrier": 49, "by_ωB97M-V_it_runs": "from intermediate 1 to saddle 2", "its_parts_by_ωB97M-V_kJ_per_mol": {"energy_in_a_vacuum": -2.4, "the_continuum": 31.0, "zero_point_energy": -9.2, "thermal_enthalpy": 2.2, "minus_T_times_entropy": -6.1}, "the_same_rise_by_the_structures'_B3LYP-D4_kJ_per_mol": 10.7}, "rates": [{"celsius": 25, "barrier_by_ωB97M-V_kJ_per_mol": 15.5, "log10_of_the_rate_per_second_with_1_mol_per_L_of_etchant": {"ωB97M-V": 10.1, "PBE0-D3(BJ)": 8.8, "r²SCAN-D4": 9.6, "LC-ωPBE-D3(BJ)": 9.0, "CCSD(T)": 9.2, "ωB97M-V in C-PCM": 8.9}}, {"celsius": 80, "barrier_by_ωB97M-V_kJ_per_mol": 20.7, "log10_of_the_rate_per_second_with_1_mol_per_L_of_etchant": {"ωB97M-V": 9.8, "PBE0-D3(BJ)": 9.3, "r²SCAN-D4": 10.3, "LC-ωPBE-D3(BJ)": 9.8, "CCSD(T)": 8.8, "ωB97M-V in C-PCM": 8.5}}], "another_path": {"mechanism": "associative: the centre takes a new group, and the bond breaks afterwards", "points": ["the reactants' complex", {"point": "saddle 3", "what": "Between the two ends of its descents, Si2–F6 forms.", "unstable_mode_per_cm": "177i", "that_mode_mostly_changes": ["Si2–F6"], "free_energy_at_25_C_kJ_per_mol": {"ωB97M-V": 15.9, "PBE0-D3(BJ)": 19.2, "r²SCAN-D4": 12.0, "LC-ωPBE-D3(BJ)": 16.1, "CCSD(T)": 23.2, "ωB97M-V in C-PCM": 24.0}, "energy_without_thermal_terms_by_ωB97M-V_kJ_per_mol": -32.3, "centre": "Si2", "centre's_charge": 1.76, "centre's_neighbours": [{"atoms": "Si2–N5", "group": "NH₃, which leaves", "length_ang": 1.872, "bond_order": 0.49, "charge": -0.78, "hydrogen_bonds_accepted": 0}, {"atoms": "Si2–N1", "group": "NH₂", "length_ang": 1.729, "bond_order": 0.79, "charge": -1.06, "hydrogen_bonds_accepted": 0, "angle_from_the_leaving_atom": 103}, {"atoms": "Si2–N3", "group": "NH₂", "length_ang": 1.703, "bond_order": 0.85, "charge": -1.04, "hydrogen_bonds_accepted": 0, "angle_from_the_leaving_atom": 107}, {"atoms": "Si2–N4", "group": "NH₂", "length_ang": 1.702, "bond_order": 0.85, "charge": -1.04, "hydrogen_bonds_accepted": 0, "angle_from_the_leaving_atom": 107}, {"atoms": "Si2–F6", "group": "F", "length_ang": 2.35, "bond_order": 0.16, "charge": -0.74, "hydrogen_bonds_accepted": 1, "angle_from_the_leaving_atom": 73}]}, "intermediate 2", "saddle 2", "the products' complex"], "barrier_at_25_C_kJ_per_mol": {"ωB97M-V": 15.9, "PBE0-D3(BJ)": 25.1, "r²SCAN-D4": 19.9, "LC-ωPBE-D3(BJ)": 21.5, "CCSD(T)": 23.2, "ωB97M-V in C-PCM": 24.0}}, "ways_into_side_wells": [{"from": "the reactants' complex", "to": "an adduct", "point": "saddle 4", "what": "Between the two ends of its descents, Si2–O7 forms and H17 moves from O7 to F6.", "unstable_mode_per_cm": "131i", "that_mode_mostly_changes": ["Si2–O7"], "free_energy_at_25_C_kJ_per_mol": {"ωB97M-V": 39.5, "PBE0-D3(BJ)": 40.1, "r²SCAN-D4": 34.8, "LC-ωPBE-D3(BJ)": 37.8, "CCSD(T)": 51.0, "ωB97M-V in C-PCM": 44.3}, "energy_without_thermal_terms_by_ωB97M-V_kJ_per_mol": -14.4, "centre": "Si2", "centre's_charge": 1.74, "centre's_neighbours": [{"atoms": "Si2–N5", "group": "NH₃, which leaves", "length_ang": 1.915, "bond_order": 0.48, "charge": -0.77, "hydrogen_bonds_accepted": 0}, {"atoms": "Si2–N1", "group": "NH₂", "length_ang": 1.711, "bond_order": 0.81, "charge": -1.06, "hydrogen_bonds_accepted": 0, "angle_from_the_leaving_atom": 100}, {"atoms": "Si2–N3", "group": "NH₂", "length_ang": 1.702, "bond_order": 0.86, "charge": -1.06, "hydrogen_bonds_accepted": 0, "angle_from_the_leaving_atom": 95}, {"atoms": "Si2–N4", "group": "NH₂", "length_ang": 1.708, "bond_order": 0.84, "charge": -1.05, "hydrogen_bonds_accepted": 0, "angle_from_the_leaving_atom": 95}, {"atoms": "Si2–O7", "group": "OH₂", "length_ang": 2.438, "bond_order": 0.17, "charge": -0.8, "hydrogen_bonds_accepted": 0, "angle_from_the_leaving_atom": 172}], "other_changing_bonds": [{"atoms": "F6–H17", "length_ang": 1.439, "bond_order": 0.2}, {"atoms": "O7–H17", "length_ang": 1.032, "bond_order": 0.65}]}, {"from": "an adduct", "to": "an adduct", "point": "saddle 5", "what": "Between the two ends of its descents, H17 moves from F6 to N4.", "unstable_mode_per_cm": "545i", "that_mode_mostly_changes": ["N4–H17"], "free_energy_at_25_C_kJ_per_mol": {"ωB97M-V": 21.8, "PBE0-D3(BJ)": 26.2, "r²SCAN-D4": 20.1, "LC-ωPBE-D3(BJ)": 24.8, "CCSD(T)": 23.3, "ωB97M-V in C-PCM": 23.3}, "energy_without_thermal_terms_by_ωB97M-V_kJ_per_mol": -30.9, "centre": "Si2", "centre's_charge": 1.71, "centre's_neighbours": [{"atoms": "Si2–N5", "group": "NH₃, which leaves", "length_ang": 2.1, "bond_order": 0.35, "charge": -0.77, "hydrogen_bonds_accepted": 0}, {"atoms": "Si2–N1", "group": "NH₂", "length_ang": 1.739, "bond_order": 0.78, "charge": -1.05, "hydrogen_bonds_accepted": 0, "angle_from_the_leaving_atom": 86}, {"atoms": "Si2–N3", "group": "NH₂", "length_ang": 1.741, "bond_order": 0.77, "charge": -1.06, "hydrogen_bonds_accepted": 0, "angle_from_the_leaving_atom": 86}, {"atoms": "Si2–N4", "group": "NH₂", "length_ang": 1.758, "bond_order": 0.72, "charge": -1.05, "hydrogen_bonds_accepted": 1, "angle_from_the_leaving_atom": 88}, {"atoms": "Si2–O7", "group": "OH", "length_ang": 1.752, "bond_order": 0.57, "charge": -0.95, "hydrogen_bonds_accepted": 1, "angle_from_the_leaving_atom": 177}], "other_changing_bonds": [{"atoms": "N4–H17", "length_ang": 2.141, "bond_order": 0.05}, {"atoms": "F6–H17", "length_ang": 0.954, "bond_order": 0.68}]}], "net_reaction": {"about": "That bond's reaction with the neutral reagent, between separate molecules in the continuum with no explicit water, each at 1 mol/L but for water, which is pure. Against eight measured equilibria, ωB97M-V's net reactions are 28 kJ/mol (109%) too favourable for the four in which HF replaces a borate's OH, and 6 (47%) off on average for the rest. Against the NBS tables (Wagman et al., J. Phys. Chem. Ref. Data 11, Suppl. 2, 1982), ωB97M-V in SMD hydrates a lone HF 14 kJ/mol (43%) too weakly, and a water 4 kJ/mol (16%) too strongly, which by itself makes the side with HF too high.", "smiles": "F + N[Si](N)(N)N >> N + N[Si](N)(N)F", "free_energy_at_25_C_kJ_per_mol": {"ωB97M-V": -97.4, "PBE0-D3(BJ)": -93.3, "r²SCAN-D4": -100.8, "LC-ωPBE-D3(BJ)": -94.6, "CCSD(T)": -95.3, "ωB97M-V in C-PCM": -98.0}, "energy_without_thermal_terms_by_ωB97M-V_kJ_per_mol": -91.0}, "other_saddles_or_held_points": {"about": "These are the structures' own B3LYP-D4 energies, with no thermal terms, above the reactants' complex. None is on the paths above.", "list": [{"between": ["the products' complex", "an adduct"], "is_a_saddle": true, "energy_kJ_per_mol": 3.6, "changing_bonds_ang": ["Si–N 2.43"]}, {"between": ["an adduct", "an adduct"], "is_a_saddle": true, "energy_kJ_per_mol": 27.2, "changing_bonds_ang": ["Si–F 2.46"]}]}, "starts_in_the_search": 10787, "series": ["Si–NH₂, with NH₂ or OH on the centre, in which what changes is the number of OH groups on the centre", "Si–NH₂, with NH₂ or F on the centre, in which what changes is the number of F groups on the centre", "Si–NH₂, with NH₂ or NHSiH₃ on the centre, in which what changes is the number of NHSiH₃ groups on the centre", "Si(NH₂)₃ bound to N, in which what changes is the group that leaves", "Si(NH₂)₃–NH₂ with each etchant"], "structures_ang": {"the separate cluster": ["N -1.198 -1.166 0.421", "Si 0.000 -0.001 -0.001", "N 0.064 1.573 0.702", "N -0.334 0.322 -1.661", "N 1.466 -0.730 0.536", "H -1.166 -1.616 1.333", "H -2.162 -1.032 0.125", "H -0.646 2.262 0.464", "H 0.356 1.682 1.670", "H -0.529 -0.448 -2.296", "H 0.169 1.063 -2.143", "H 2.333 -0.197 0.517", "H 1.647 -1.711 0.332"], "the reactants' complex": ["N -0.516 -1.233 -0.542", "Si 0.877 -0.047 -0.448", "N 0.491 0.970 -1.761", "N 2.409 -0.699 -0.742", "N 0.807 0.401 1.192", "F -2.678 -0.008 -0.016", "O -2.052 1.180 2.182", "H -0.422 -1.998 0.135", "H -0.597 -1.666 -1.469", "H -0.466 1.288 -1.906", "H 1.153 1.686 -2.055", "H 2.754 -0.881 -1.680", "H 2.939 -1.193 -0.029", "H -0.082 0.669 1.622", "H 1.581 0.925 1.597", "H -1.473 -0.735 -0.332", "H -2.385 0.631 2.907", "H -2.341 0.710 1.345"], "saddle 1": ["N -0.479 -1.701 -0.712", "Si 0.367 -0.423 0.362", "N -0.837 0.312 1.316", "N 1.214 -1.381 1.525", "N 1.642 0.240 -0.550", "F -0.831 0.751 -1.284", "O -0.959 3.284 -0.924", "H -1.151 -2.270 -0.185", "H 0.186 -2.347 -1.152", "H -0.684 0.424 2.315", "H -1.456 1.017 0.930", "H 0.698 -1.877 2.248", "H 2.028 -1.921 1.242", "H 1.464 0.919 -1.282", "H 2.566 0.330 -0.136", "H -0.988 -1.200 -1.452", "H -1.852 3.550 -1.185", "H -0.929 2.291 -1.074"], "intermediate 1": ["N 0.071 0.875 -1.350", "Si -0.418 0.324 0.551", "N -1.634 1.560 0.528", "N 1.227 0.653 0.993", "N -0.800 -1.272 -0.102", "F -0.823 -0.156 2.148", "O 1.592 -2.679 -0.377", "H 0.458 1.824 -1.391", "H -0.735 0.863 -1.982", "H -2.066 1.839 1.405", "H -1.628 2.331 -0.133", "H 0.775 0.256 -1.763", "H 1.576 0.309 1.884", "H 1.980 0.737 0.316", "H -1.189 -1.319 -1.043", "H 2.259 -2.137 0.069", "H -1.384 -1.844 0.507", "H 0.739 -2.166 -0.262"], "intermediate 2": ["N -1.366 0.606 -0.194", "Si 0.239 0.471 0.531", "N 1.290 1.850 0.530", "N 0.777 -1.102 1.026", "N 0.941 0.029 -1.334", "F -0.364 0.836 2.095", "O -2.430 -1.972 -0.299", "H -1.430 0.935 -1.158", "H -2.034 1.137 0.363", "H 1.465 2.333 1.407", "H 2.080 1.946 -0.101", "H -2.042 -1.049 -0.253", "H 0.442 -1.480 1.908", "H 0.848 0.814 -1.986", "H 0.445 -0.762 -1.757", "H -1.787 -2.522 0.173", "H 1.934 -0.223 -1.322", "H 0.994 -1.847 0.372"], "saddle 2": ["N 0.842 0.288 -1.184", "Si 0.005 1.040 0.138", "N 0.757 1.460 1.618", "N -1.627 0.519 0.208", "N 0.475 -1.429 1.120", "F -0.140 2.575 -0.475", "O -0.898 -1.293 -2.744", "H -0.310 -0.713 -2.186", "H 1.533 -0.420 -0.942", "H 1.289 2.327 1.667", "H 1.142 0.753 2.235", "H -1.829 -0.466 0.055", "H -2.203 0.871 0.971", "H 0.079 -2.131 0.492", "H 1.442 -1.711 1.299", "H 1.261 0.945 -1.844", "H -1.794 -1.094 -2.436", "H -0.024 -1.523 2.008"], "the products' complex": ["N -0.398 -1.213 1.865", "Si 0.436 0.065 0.526", "N 1.803 -1.000 0.465", "N 0.313 1.300 1.735", "N -1.059 0.774 -3.007", "F 1.162 1.153 -0.588", "O -0.896 -0.268 -0.434", "H -0.519 -2.148 1.466", "H -1.331 -0.901 2.150", "H 1.775 -1.964 0.783", "H -0.245 0.507 -3.566", "H 0.154 -1.322 2.721", "H -0.280 1.228 2.557", "H -1.088 1.796 -3.011", "H -0.906 0.141 -1.346", "H 2.498 -0.875 -0.265", "H -1.883 0.458 -3.524", "H 0.464 2.270 1.475"], "saddle 3": ["N 1.523 0.172 -1.873", "Si 0.563 -0.131 -0.467", "N 1.263 -1.558 0.142", "N 0.417 1.428 0.202", "N -1.104 -0.587 -1.185", "F -0.855 -0.599 1.347", "O -1.437 1.038 3.224", "H 1.807 -0.603 -2.469", "H 1.351 1.002 -2.436", "H 0.959 -1.942 1.030", "H 2.231 -1.778 -0.080", "H -0.029 1.592 1.098", "H 1.106 2.138 -0.033", "H -1.060 -1.420 -1.784", "H -1.507 0.169 -1.749", "H -1.740 -0.785 -0.401", "H -1.232 0.389 2.485", "H -2.256 1.475 2.950"], "saddle 4": ["N 1.264 0.646 -1.113", "Si -0.059 -0.084 -0.310", "N -0.912 0.965 0.723", "N 0.030 -1.789 -0.268", "N -1.360 -0.033 -1.714", "F 0.343 1.101 3.342", "O 1.387 -0.341 1.636", "H 1.557 1.580 -0.833", "H 2.069 0.075 -1.361", "H -0.616 1.124 1.692", "H -1.909 1.122 0.597", "H -0.714 -2.367 -0.652", "H 0.509 -2.251 0.499", "H -1.047 -0.563 -2.536", "H -1.520 0.928 -2.036", "H -2.278 -0.413 -1.451", "H 1.014 0.257 2.389", "H 2.242 0.044 1.396"], "saddle 5": ["N 1.270 0.833 -1.283", "Si 0.229 0.215 -0.034", "N -1.062 1.224 0.554", "N 0.240 -1.479 0.435", "N -1.090 -0.298 -1.586", "F 0.126 -0.942 3.360", "O 1.319 0.566 1.291", "H 2.246 1.010 -1.065", "H 1.146 0.641 -2.272", "H -1.056 1.514 1.528", "H -2.012 1.192 0.196", "H -0.289 -2.169 -0.094", "H 1.154 -1.873 0.657", "H -1.403 0.520 -2.116", "H -1.935 -0.764 -1.243", "H -0.659 -0.937 -2.261", "H 0.339 -0.759 2.448", "H 1.437 1.505 1.487"]}, "run_times": ["search by a learned potential (OrbMol-v2) plus a model of solvation, 4 runs (5 to 18 atoms): 31 to 1,285 s each on 16 vCPUs (AMD EPYC, Intel Xeon).", "convergence of saddles, with the descents to their ends, by B3LYP-D4 in C-PCM water, in PySCF, 7 runs (18 atoms): 209 to 516 s each on 4 vCPUs (AMD EPYC, Intel Xeon).", "relaxation of the lowest candidates by B3LYP-D4 in C-PCM water, in PySCF, 10 runs (2 to 18 atoms): 12 to 297 s each on 4 vCPUs (AMD EPYC, Intel Xeon).", "vibrations by B3LYP-D4 in C-PCM water, in PySCF, 9 runs (18 atoms): 144 to 231 s each on 16 vCPUs (AMD EPYC, Intel Xeon).", "def2-TZVPD single points in PySCF, in four functionals in SMD water, and in ωB97M-V also in C-PCM and a vacuum, 15 runs (2 to 18 atoms): 11 to 344 s each on 4 vCPUs (AMD EPYC, Intel Xeon).", "vibrations by B3LYP-D4 in C-PCM water, in PySCF, 5 runs (2 to 13 atoms): 7 to 189 s each on 4 vCPUs (AMD EPYC).", "search by a learned potential (OrbMol-v2) plus a model of solvation, 3 runs (2 to 5 atoms): 11 to 243 s each on 4 vCPUs (AMD EPYC)."]}